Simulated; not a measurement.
{"material": "TiAl(101) on Ti-ended PbTiO₃(100) (tetragonal perovskite structure)", "family": "metal films on ceramics with which they would react", "design": {"metal": "TiAl(101)", "substrate": "PbTiO3(100):Ti"}, "interface": "TiAl(101) on Ti-ended PbTiO₃(100) (tetragonal perovskite structure)", "metal_structure": "L1₀", "model": "A clean film on a clean face, at 0 K. It is strained to a common cell with at least six of its atoms to a layer, and never to a smaller one or a multiple of that, even where the two lattices match, so it usually meets the face at many different sites. The work of adhesion is the work to part them, or twice the metal's surface energy if that is less. The contact angle follows from it by the Young–Dupré equation.", "method": "r²SCAN+rVV10 with PAW at 450 eV, in the DFT code. The learned potential PET-MAD searched for the face's reconstruction and the film's placing, and DFT relaxed the lowest that it found, with the ceramic's lower half held and the film's outer layers rigid. There is no dipole correction. Each material's crystal and surface energy, and an insulator's band edges, were calculated once beforehand, and aren't among this design's timed runs.", "check_against_measurements": {"summary": "This method failed its check. On 45 pairs that would react, changes in the work of adhesion were 1.3 J/m² from those of liquid drops, mostly read at second hand, where 0.45 was allowed and predicting none gives 0.94. Under half of the large changes had the right sign. The drops' works were divided by 0.78, for temperature. A real drop lies on the products of its reaction, while this film lies on the unreacted crystal. The angle was not scored, and the height and any barrier are unchecked.", "properties": {}}, "warnings": ["This face's ending names its highest atoms, or an ionic crystal's highest cation, which needn't make up its whole outer plane.", "A barrier below about 1 eV may be no barrier at all, since r²SCAN's Fermi level stops near its own conduction edge, which lies up to 0.8 eV below HSE06's.", "There is no Hubbard U, and no spin unless the metal is a magnet, so electrons that pass to the oxide's cations are poorly described.", "There is no spin–orbit coupling, which weakens the bonds of metallic bismuth, and lowers the conduction edge of a compound of lead or bismuth.", "The film is perfectly ordered, and none of its elements is let gather at a face. Its contact angle is only formal."], "work_of_adhesion_J_per_m2": 2.01, "work_to_part_J_per_m2": 2.01, "work_to_part_before_sides_relax_J_per_m2": 3.67, "work_to_part_by_PET_MAD_J_per_m2": 1.65, "given_back_as_sides_relax_J_per_m2": {"film": 0.36, "ceramic": 1.3}, "contact_angle_degrees": 91, "metal_surface_energy_J_per_m2": 2.05, "ceramic_surface_energy_mean_of_both_faces_J_per_m2": 1.07, "first_layer_above_highest_ceramic_atom_angstrom": 1.34, "first_layer_to_nearest_ceramic_atom": {"Al–Ti": {"least_angstrom": 2.62, "mean_angstrom": 2.97, "film_atoms": 6, "film_atoms_near_the_least": 5, "near_means_within_angstrom": 0.35}, "Al–O": {"least_angstrom": 1.89, "mean_angstrom": 2.66, "film_atoms": 6, "film_atoms_near_the_least": 2, "near_means_within_angstrom": 0.35}, "Al–Pb": {"least_angstrom": 4.57, "mean_angstrom": 4.9, "film_atoms": 6, "film_atoms_near_the_least": 2, "near_means_within_angstrom": 0.35}, "Ti–Ti": {"least_angstrom": 2.75, "mean_angstrom": 2.96, "film_atoms": 6, "film_atoms_near_the_least": 4, "near_means_within_angstrom": 0.35}, "Ti–O": {"least_angstrom": 2.0, "mean_angstrom": 2.03, "film_atoms": 6, "film_atoms_near_the_least": 6, "near_means_within_angstrom": 0.35}, "Ti–Pb": {"least_angstrom": 4.1, "mean_angstrom": 4.64, "film_atoms": 6, "film_atoms_near_the_least": 2, "near_means_within_angstrom": 0.35}}, "in_the_top_angstrom_of_a_cell_of_the_bare_face": "2 O and 1 Ti", "area_angstrom2": 81.7, "film_principal_strains": [0.0309, -0.0464], "angle_as_laid_between_film_shortest_in_plane_bond_and_face_shortest_repeat_degrees": 15.2, "k_mesh": [5, 2, 1], "electron_barrier_with_HSE06_edges_eV": 0.14, "ceramic_HSE06_gap_on_its_mesh_eV": 2.93, "barrier_range_over_the_middle_atoms_eV": 0.45, "barrier_definition": "The bulk's HSE06 conduction edge, lined up on the electrostatic potential at the slab's middle atoms, less the slab's r²SCAN+rVV10 Fermi level. The range is the span of those atoms' line-ups. That span is between single sites of a thin, relaxed slab, and isn't the mean's error. In 173 test designs the innermost atoms alone moved the mean by at most about 0.25 eV.", "bulk_HSE06_and_r2SCAN_edges_seconds_on_16_CPUs": 9, "crystals": ["PbTiO₃ is indexed in P4mm, with a = 3.874 Å, c = 4.215 Å, as DFT relaxed it. It started from the Crystallography Open Database's entry 2107521, which PET-MAD relaxed first.", "TiAl is indexed in P4/mmm, with a = 2.806 Å, c = 4.057 Å, as DFT relaxed it. It started from the Materials Project's entry mp-1953, which PET-MAD relaxed first."], "structure_relaxed_by_PET_MAD": {"cell_angstrom": [[3.874, 4.215, 0.0], [-11.623, 8.43, 0.0], [0.0, 0.0, 30.167]], "elements": ["Ti", "Ti", "Ti", "Ti", "Ti", "O", "O", "O", "O", "O", "O", "O", "O", "O", "O", "Pb", "Pb", "Pb", "Pb", "Pb", "O", "O", "O", "O", "O", "Ti", "Ti", "Ti", "Ti", "Ti", "O", "O", "O", "O", "O", "O", "O", "O", "O", "O", "Pb", "Pb", "Pb", "Pb", "Pb", "O", "O", "O", "O", "O", "Ti", "Ti", "Ti", "Ti", "Ti", "O", "O", "O", "O", "O", "O", "O", "O", "O", "O", "Pb", "Pb", "Pb", "Pb", "Pb", "O", "O", "O", "O", "O", "Ti", "Ti", "Ti", "Ti", "Ti", "Ti", "Al", "Al", "Al", "Al", "Al", "Al", "Ti", "Ti", "Ti", "Ti", "Ti", "Ti", "Al", "Al", "Al", "Al", "Al", "Al", "Ti", "Ti", "Ti", "Ti", "Ti", "Ti", "Al", "Al", "Al", "Al", "Al", "Al", "Ti", "Ti", "Ti", "Ti", "Ti", "Ti", "Al", "Al", "Al", "Al", "Al", "Al"], "positions_angstrom": [[-5.738, 6.37, 15.266], [-2.018, 2.023, 15.04], [-1.882, 6.779, 15.38], [-5.487, 11.251, 15.09], [1.642, 2.274, 15.162], [-5.914, 4.559, 15.488], [1.832, 4.486, 14.905], [-1.731, 4.968, 16.207], [-5.848, 9.658, 15.976], [-9.965, 8.848, 14.958], [-7.573, 7.033, 15.031], [0.185, 7.14, 15.357], [-3.842, 6.646, 15.394], [-8.476, 10.83, 16.261], [-0.249, 2.705, 15.298], [-7.474, 8.64, 13.107], [-3.843, 4.232, 13.184], [-3.798, 8.404, 13.19], [-0.056, 0.026, 13.096], [-0.025, 4.215, 13.106], [-5.676, 6.922, 13.27], [-1.99, 2.644, 13.19], [-1.88, 6.886, 13.321], [-5.997, 10.902, 13.286], [1.88, 2.554, 13.186], [-5.788, 6.512, 11.286], [-1.956, 2.26, 11.227], [-1.923, 6.507, 11.266], [-5.785, 10.757, 11.258], [1.931, 2.213, 11.254], [-5.798, 4.744, 11.343], [1.869, 4.699, 11.291], [-1.935, 4.738, 11.292], [-5.783, 8.957, 11.303], [-9.704, 8.854, 11.295], [-7.73, 6.883, 11.383], [-0.008, 6.888, 11.291], [-3.84, 6.896, 11.312], [-7.766, 11.012, 11.26], [-0.024, 2.591, 11.279], [-7.749, 8.407, 9.332], [-3.874, 4.192, 9.332], [-3.874, 8.407, 9.332], [-7.749, 12.622, 9.332], [0.0, 4.192, 9.332], [-5.812, 6.824, 9.332], [-1.937, 2.609, 9.332], [-1.937, 6.824, 9.332], [-5.812, 11.039, 9.332], [1.937, 2.609, 9.332], [-5.812, 6.447, 7.343], [-1.937, 2.232, 7.343], [-1.937, 6.447, 7.343], [-5.812, 10.662, 7.343], [1.937, 2.232, 7.343], [-5.81, 4.669, 7.339], [1.939, 4.669, 7.339], [-1.935, 4.669, 7.339], [-5.81, 8.884, 7.339], [-9.684, 8.884, 7.339], [-7.748, 6.845, 7.377], [0.0, 6.845, 7.377], [-3.874, 6.845, 7.377], [-7.748, 11.06, 7.377], [0.0, 2.63, 7.377], [-7.752, 8.214, 5.5], [-3.878, 3.999, 5.5], [-3.878, 8.214, 5.5], [-7.752, 12.429, 5.5], [-0.003, 3.999, 5.5], [-5.811, 6.834, 5.501], [-1.937, 2.619, 5.501], [-1.937, 6.834, 5.501], [-5.811, 11.049, 5.501], [1.937, 2.619, 5.501], [-4.625, 9.528, 17.571], [-1.944, 8.746, 17.6], [-7.076, 10.239, 17.603], [-9.599, 10.969, 17.917], [-12.132, 11.618, 17.228], [-10.946, 16.378, 17.168], [-3.938, 6.699, 17.488], [-12.907, 14.346, 17.815], [-6.476, 7.274, 17.845], [-5.129, 12.266, 17.909], [-7.629, 13.138, 17.84], [-10.214, 13.71, 17.805], [-5.431, 5.992, 20.086], [-14.488, 13.755, 19.95], [-4.126, 10.891, 20.087], [-6.709, 11.68, 20.063], [-9.264, 12.418, 20.129], [-11.859, 13.078, 19.987], [-3.506, 8.11, 19.931], [-12.514, 15.889, 19.981], [-6.07, 8.844, 19.984], [-8.618, 9.571, 20.064], [-11.229, 10.324, 20.055], [-9.933, 15.22, 19.948], [-5.015, 7.602, 22.36], [-14.055, 15.33, 22.36], [-7.598, 8.305, 22.36], [-6.306, 13.222, 22.36], [-8.889, 13.924, 22.36], [-11.472, 14.627, 22.36], [-3.078, 9.71, 22.36], [-12.118, 17.437, 22.36], [-5.66, 10.412, 22.36], [-8.243, 11.114, 22.36], [-10.826, 11.817, 22.36], [-13.409, 12.52, 22.36], [-4.597, 9.193, 24.667], [-2.014, 8.491, 24.667], [-7.18, 9.896, 24.667], [-9.763, 10.598, 24.667], [-12.346, 11.301, 24.667], [-11.054, 16.218, 24.667], [-3.951, 6.383, 24.667], [-12.991, 14.111, 24.667], [-6.534, 7.086, 24.667], [-5.242, 12.003, 24.667], [-7.825, 12.706, 24.667], [-10.408, 13.408, 24.667]]}, "structure_relaxed_by_DFT": {"cell_angstrom": [[3.874, 4.215, 0.0], [-11.623, 8.43, 0.0], [0.0, 0.0, 30.167]], "elements": ["Ti", "Ti", "Ti", "Ti", "Ti", "O", "O", "O", "O", "O", "O", "O", "O", "O", "O", "Pb", "Pb", "Pb", "Pb", "Pb", "O", "O", "O", "O", "O", "Ti", "Ti", "Ti", "Ti", "Ti", "O", "O", "O", "O", "O", "O", "O", "O", "O", "O", "Pb", "Pb", "Pb", "Pb", "Pb", "O", "O", "O", "O", "O", "Ti", "Ti", "Ti", "Ti", "Ti", "O", "O", "O", "O", "O", "O", "O", "O", "O", "O", "Pb", "Pb", "Pb", "Pb", "Pb", "O", "O", "O", "O", "O", "Ti", "Ti", "Ti", "Ti", "Ti", "Ti", "Al", "Al", "Al", "Al", "Al", "Al", "Ti", "Ti", "Ti", "Ti", "Ti", "Ti", "Al", "Al", "Al", "Al", "Al", "Al", "Ti", "Ti", "Ti", "Ti", "Ti", "Ti", "Al", "Al", "Al", "Al", "Al", "Al", "Ti", "Ti", "Ti", "Ti", "Ti", "Ti", "Al", "Al", "Al", "Al", "Al", "Al"], "positions_angstrom": [[-5.731, 6.335, 15.246], [-2.031, 1.998, 15.011], [-1.848, 6.746, 15.373], [-5.463, 11.281, 15.107], [1.657, 2.339, 15.159], [-5.914, 4.518, 15.464], [1.814, 4.446, 14.912], [-1.735, 4.958, 16.15], [-5.82, 9.681, 15.959], [-9.936, 8.89, 14.939], [-7.562, 7.016, 14.973], [0.177, 7.119, 15.299], [-3.85, 6.599, 15.384], [-8.437, 10.85, 16.273], [-0.27, 2.65, 15.268], [-7.491, 8.646, 13.108], [-3.854, 4.233, 13.171], [-3.786, 8.378, 13.209], [0.027, 0.067, 13.092], [-0.021, 4.2, 13.104], [-5.663, 6.894, 13.26], [-1.986, 2.627, 13.171], [-1.899, 6.873, 13.281], [-6.02, 10.96, 13.279], [1.831, 2.558, 13.175], [-5.786, 6.517, 11.296], [-1.957, 2.254, 11.228], [-1.926, 6.505, 11.279], [-5.78, 10.76, 11.276], [1.938, 2.238, 11.258], [-5.807, 4.74, 11.34], [1.862, 4.688, 11.271], [-1.94, 4.729, 11.28], [-5.772, 8.956, 11.308], [-9.719, 8.864, 11.304], [-7.734, 6.91, 11.376], [-0.008, 6.886, 11.273], [-3.849, 6.894, 11.286], [-7.773, 11.02, 11.247], [-0.028, 2.593, 11.255], [-7.749, 8.407, 9.332], [-3.874, 4.192, 9.332], [-3.874, 8.407, 9.332], [-7.749, 12.622, 9.332], [0.0, 4.192, 9.332], [-5.812, 6.824, 9.332], [-1.937, 2.609, 9.332], [-1.937, 6.824, 9.332], [-5.812, 11.039, 9.332], [1.937, 2.609, 9.332], [-5.812, 6.447, 7.343], [-1.937, 2.232, 7.343], [-1.937, 6.447, 7.343], [-5.812, 10.662, 7.343], [1.937, 2.232, 7.343], [-5.81, 4.669, 7.339], [1.939, 4.669, 7.339], [-1.935, 4.669, 7.339], [-5.81, 8.884, 7.339], [-9.684, 8.884, 7.339], [-7.748, 6.845, 7.377], [0.0, 6.845, 7.377], [-3.874, 6.845, 7.377], [-7.748, 11.06, 7.377], [0.0, 2.63, 7.377], [-7.752, 8.214, 5.5], [-3.878, 3.999, 5.5], [-3.878, 8.214, 5.5], [-7.752, 12.429, 5.5], [-0.003, 3.999, 5.5], [-5.811, 6.834, 5.501], [-1.937, 2.619, 5.501], [-1.937, 6.834, 5.501], [-5.811, 11.049, 5.501], [1.937, 2.619, 5.501], [-4.609, 9.432, 17.531], [-1.938, 8.622, 17.565], [-7.076, 10.131, 17.566], [-9.623, 10.873, 17.89], [-12.162, 11.478, 17.227], [-10.933, 16.275, 17.168], [-3.911, 6.64, 17.435], [-12.885, 14.265, 17.757], [-6.474, 7.227, 17.794], [-5.12, 12.24, 17.871], [-7.638, 13.038, 17.824], [-10.217, 13.619, 17.754], [-5.418, 5.966, 20.06], [-14.478, 13.732, 19.876], [-4.126, 10.845, 20.066], [-6.698, 11.624, 20.041], [-9.252, 12.374, 20.093], [-11.857, 13.024, 19.95], [-3.488, 8.084, 19.908], [-12.505, 15.844, 19.937], [-6.06, 8.794, 19.947], [-8.615, 9.527, 20.03], [-11.222, 10.276, 20.044], [-9.933, 15.159, 19.898], [-5.004, 7.59, 22.316], [-14.044, 15.318, 22.316], [-7.587, 8.293, 22.316], [-6.296, 13.21, 22.316], [-8.878, 13.913, 22.316], [-11.461, 14.615, 22.316], [-3.067, 9.698, 22.316], [-12.107, 17.425, 22.316], [-5.65, 10.4, 22.316], [-8.233, 11.103, 22.316], [-10.816, 11.805, 22.316], [-13.399, 12.508, 22.316], [-4.586, 9.182, 24.624], [-2.003, 8.479, 24.624], [-7.169, 9.884, 24.624], [-9.752, 10.586, 24.624], [-12.335, 11.289, 24.624], [-11.044, 16.206, 24.624], [-3.94, 6.372, 24.624], [-12.981, 14.099, 24.624], [-6.523, 7.074, 24.624], [-5.232, 11.992, 24.624], [-7.815, 12.694, 24.624], [-10.398, 13.396, 24.624]]}, "notes_on_the_results": {"warnings": ["The ceramic's top, from which the height is taken, is at its highest O, and 1.06 Å above the bare face's. Of the atoms in its outer 1 Å, 5 of 10 O have risen by 0.17 to 1.08 Å, 3 of 5 Ti have risen by 0.14 to 0.36 Å and 3 of 10 O have sunk by 0.13 to 0.24 Å. The rest have kept their heights within 0.1 Å.", "By PET-MAD's energies of known phases, these two would react, by 0.49 eV an atom. This is their contact before any new phase has grown."]}, "run_times": ["search of a film's placings with PET-MAD (123 atoms): 161 s on 16 vCPUs (AMD EPYC).", "r²SCAN+rVV10 relaxation of a slab, 6 runs (48 to 123 atoms): 58 to 2,624 s each on 16 vCPUs (AMD EPYC, Intel Xeon).", "r²SCAN+rVV10 levels of a slab (123 atoms): 83 s on 16 vCPUs (Intel Xeon)."]}